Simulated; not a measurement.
{"formula": "RuPt7", "space_group": "Fm-3m", "property": "magnetic moments under pressure", "method": {"name": "r²SCAN, from cells of slightly less and more volume with the shape and atoms relaxed, at 0 K", "program": "dft", "known_error": "In our tests of r²SCAN on three strongly magnetic metals, the net moment's fall with pressure was within 12% of the measured one in two of them, but three times too small in YFe₂, and in 29 crystals whose d ln m/d ln V was 1 or more, another meta-GGA found no magnetic order in half, and typically differed by a factor of two in the rest."}, "notes": ["The values leave out spin–orbit coupling.", "The remaining notes are on the crystal's structure and ground state.", "The magnetic orders were compared without spin–orbit coupling, which is strong on Ru, and can change which is lowest.", "r²SCAN can give a metal moments that are too large, or that the real one lacks, and can choose the wrong order."], "caution": "The crystal's structure or ground state is in some doubt; see the notes after the results.", "structure": {"cell": {"a": 7.86}, "sites": [["Ru", "4a", 0, 0, 0], ["Pt", "4b", 0.5, 0.5, 0.5], ["Pt", "24d", 0, 0.25, 0.25]], "relaxed_in": "r²SCAN", "starting_structure": "a calculated one from the Alexandria database"}, "values": {"log_moment_slope_with_log_volume": 3.39, "hydrostatic_bulk_modulus_GPa": 259}, "ground_state": {"method": "r²SCAN", "program": "dft", "energy_above_hull_meV_per_atom": 35, "magnetic_order": "antiferromagnetic"}, "notes_on_the_results": {"notes": ["With 2% less and more volume (steps of 0.02 in ln V), and the shape and atoms relaxed, in the same magnetic order, the pressure changes by +5.46 and −4.90 GPa, which is a bulk modulus of 259 GPa.", "The integral of the spin density's size, which is 0.29 μB per atom, changes by −7.07% when squeezed and by +6.49% when stretched, so d ln m/d ln V is 3.39.", "The remaining notes are on the crystal's structure and ground state.", "In its magnetic order, a distortion strains the crystal by up to 0.3%, which is averaged out in the structure that is given."]}, "run_times": {"this_property": ["r²SCAN relaxation in a fixed cell, 7 runs (16 atoms, 392 k-points, spin-polarised, 1 step): 29 to 47 s each on 16 vCPUs (Intel Xeon), summing to 4.6 min."]}}